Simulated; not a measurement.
{"formula": "Cs2SnTe3O12", "space_group": "R-3m", "property": "refractive index and optical absorption", "method": {"name": "r²SCAN by independent particles, moved to HSE06's gap, without excitons, local fields, phonons or spin–orbit coupling", "program": "dft", "known_error": "In our tests on 54 crystals with direct gaps over 1.2 eV, it missed the refractive index measured below the gap by 3% on average, while Abbe numbers were about a quarter too high, and absorption near the edge was often only half the measured."}, "notes": ["If p, d or f levels of Te form a band edge, spin–orbit coupling mixes them, which can brighten a weak or forbidden transition, though not one that parity forbids, and can shrink the spread between polarisations.", "The onsets share the error of HSE06's gap. In our tests on 31 oxides and halides of Zn, Cd, Ga, In, Ge, Sn or Sb, HSE06's gap was nearly always narrower than the measured one, by 0.55 eV on average.", "The remaining notes are on the crystal's structure and ground state.", "The gap of an oxide of Zn, Cd, In or tetravalent Sn in r²SCAN is often half the real one."], "values": {"refractive_index_at_long_wavelengths": 1.86, "electronic_permittivity": 3.46, "refractive_index_at_589_nm": 1.9, "refractive_index_at_589_nm_by_polarisation": {"across c": 1.89, "along c": 1.92}, "birefringence_at_long_wavelengths": 0.021, "birefringence_at_589_nm": 0.021, "abbe_number": 27, "onset_of_direct_absorption_at_1_per_μm_eV": 3.47, "onset_above_band_gap_eV": 0.85, "onset_of_direct_absorption_at_10_per_μm_eV": 4.53, "direct_absorption_at_589_nm_per_μm": 0, "efficiency_of_an_ideal_solar_cell_0.5_μm_thick_by_direct_absorption_percent": 1.2}, "structure": {"cell": {"a": 7.264, "c": 17.749}, "sites": [["Cs", "6c", 0, 0, 0.3751], ["Sn", "3a", 0, 0, 0], ["Te", "9d", 0.5, 0, 0.5], ["O", "18h", 0.1301, 0.8699, 0.1877], ["O", "18h", 0.1363, 0.8637, 0.9369]], "relaxed_in": "r²SCAN", "starting_structure": "a guess, made by putting other elements into another crystal's structure, and relaxing or resizing it with learned potentials"}, "ground_state": {"method": "r²SCAN", "program": "dft", "energy_above_hull_meV_per_atom": 0, "magnetic_order": "none"}, "notes_on_the_results": {"notes": ["Every transition is moved up by 1.02 eV, which makes the least direct gap 2.86 eV, as in HSE06. The band gap in HSE06 is 2.62 eV, and without phonons nothing is absorbed between the two.", "The transition across r²SCAN's least direct gap, at Γ, is forbidden or nearly so: its Kane energy 2|p|²/m is under 0.01 eV. The first transition at that point whose mean Kane energy is 1 eV or more lies 0.61 eV higher.", "Direct absorption that is under 1 per μm, but can still matter in a thick piece, begins at the least direct gap of 2.86 eV.", "Some polarisation reaches 1 per μm at 3.45 eV, and at 3.62 eV all of them do, a spread of 0.17 eV. By axis, it is first reached at 3.45 eV across c and 3.62 eV along c.", "Sunlight (AM1.5G) offers 4.8 mA/cm² above the band gap of 2.62 eV, of which a film 500 nm thick on a mirror, with no reflection at its front, absorbs 0.6 by direct transitions. With only the radiative loss of a perfect absorber with that gap, a film's efficiency would be 1.2%."]}, "run_times": {"this_property": ["HSE06 single point with band energies (18 atoms, 50 k-points, bands at 3 k-points): 28 s on 16 vCPUs (AMD EPYC).", "r²SCAN single point with independent-particle optics (18 atoms, 4×4×4 k-mesh, 133 bands, k·p interpolation between the k-points): 77 s on 4 vCPUs (Intel Xeon).", "r²SCAN single point with independent-particle optics (18 atoms, 4×4×4 k-mesh, 1 k-point for the optics, 27 empty bands): 28 s on 4 vCPUs (Intel Xeon).", "Together these used 14 vCPU-minutes."]}}